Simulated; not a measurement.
{"formula": "SrAgZnSi2", "space_group": "I-4m2", "property": "plasma frequency and Fermi velocity", "method": {"name": "r²SCAN", "program": "The DFT code and BoltzTraP2 26.3.1", "known_error": "In our tests on 28 metals, its plasma frequencies missed the measured ones by 13% in the median and were mostly too high, most of all in the magnets Fe and FeSn, at 1.7 and 2.6 times the measured."}, "notes": ["BoltzTraP2 interpolated the bands from 180 irreducible k-points. The sums over the Fermi surface are at 300 K, without spin–orbit coupling. The plasma frequency is Drude's, unscreened. All electrons are taken to have one mean free path λ, which isn't calculated. Correlations that make electrons heavier are left out."], "values": {"plasma_frequency_eV": 4.73, "rms_fermi_velocity_1e5_m_per_s": 8.7, "resistivity_times_mean_free_path_1e-16_ohm_m2": 19.6, "lowest_plasma_frequency_eV": 4.33, "highest_plasma_frequency_eV": 4.92, "resistivity_times_mean_free_path_along_best_axis_1e-16_ohm_m2": 18.9, "resistivity_times_mean_free_path_along_worst_axis_1e-16_ohm_m2": 21.2}, "structure": {"cell": {"a": 4.313, "c": 10.517}, "sites": [["Sr", "2a", 0, 0, 0], ["Ag", "2c", 0, 0.5, 0.25], ["Zn", "2d", 0, 0.5, 0.75], ["Si", "4e", 0, 0, 0.3872]], "relaxed_in": "r²SCAN", "starting_structure": "a calculated one from the Open Quantum Materials Database"}, "ground_state": {"method": "r²SCAN", "program": "dft", "energy_above_hull_meV_per_atom": 0, "magnetic_order": "none"}, "notes_on_the_results": {"notes": ["The plasma frequency is 4.92 eV in the ab plane and 4.33 along c, with a root mean square of 4.73. On their own k-mesh, these sums have 0.22 states per eV and atom at the Fermi level.", "The resistivity times λ is 18.9 × 10⁻¹⁶ Ω m² in the ab plane and 21.2 along c, with a harmonic mean of 19.6."]}, "run_times": {"this_property": ["r²SCAN single point with band energies, 3 runs (5 atoms, 512 k-points): from 18 s (bands at 89 k-points) to 27 s (bands at 320 k-points) on 4 vCPUs (AMD EPYC), summing to 69 s.", "BoltzTraP2, band interpolation and Boltzmann transport, 2 runs (5 atoms, 3 bands): 9 s (89 irreducible k-points) and 9 s (180 irreducible k-points) on 4 vCPUs (AMD EPYC).", "Together these used 5.8 vCPU-minutes."]}}